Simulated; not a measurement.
{"formula": "GeRuSe", "space_group": "Pmn2_1", "property": "dielectric response", "method": {"name": "r²SCAN perturbation theory, at 0 K", "program": "dft"}, "notes": ["In our tests on crystals that have gaps under 1.5 eV and no Pb or Bi, the electronic permittivity was up to 40% off.", "The indices and the reflectance, at normal incidence, hold well below the gap and above the vibrations, and the polarisability is by Clausius and Mossotti's relation. A single permittivity is a mean over directions, and the single index and the reflectance follow from the mean electronic permittivity. The principal indices are listed lowest first, and the birefringence is their spread.", "Tensors have x along a and y in the plane of a and b, and a Born tensor is that of the atom at its site's listed position, with a row for each direction of the field.", "The listed frequencies are harmonic, at Γ and transverse, with each degenerate set given once. Stability away from Γ wasn't calculated.", "The static permittivity is for a cell that keeps its shape, so it leaves out any part from a piezoelectric strain."], "caution": "Some of these results are doubtful; see the notes after them.", "structure": {"cell": {"a": 3.025, "b": 5.504, "c": 6.245}, "sites": [["Ge", "2a", 0, 0.0681, 0], ["Ru", "2a", 0, 0.2595, 0.348], ["Se", "2a", 0, 0.4218, 0.728]], "relaxed_in": "r²SCAN", "starting_structure": "a calculated one from the Alexandria database"}, "values": {"static_permittivity": 30.7, "electronic_permittivity": 19.3, "ionic_permittivity": 11.3, "refractive_index": 4.4, "principal_refractive_indices": [4.059, 4.409, 4.702], "birefringence": 0.642, "reflectance_below_the_gap": 0.396, "electronic_polarisability_Å3_per_formula_unit": 10.7, "static_permittivity_tensor": [[34.0, 0, 0], [0, 27.9, 0], [0, 0, 30.2]], "electronic_permittivity_tensor": [[16.5, 0, 0], [0, 19.4, 0], [0, 0, 22.1]], "born_charges_e": [{"site": "Ge", "mean": 3.56, "tensor": [[3.18, 0, 0], [0, 3.9, 0.16], [0, 0.04, 3.6]]}, {"site": "Ru", "mean": -5.31, "tensor": [[-5.76, 0, 0], [0, -5.35, 0.03], [0, 1.1, -4.83]]}, {"site": "Se", "mean": 1.75, "tensor": [[2.58, 0, 0], [0, 1.44, 0.51], [0, 0.1, 1.23]]}], "infrared_active_frequencies_cm-1": [126, 143, 163, 191, 206, 210, 227, 232, 256, 282, 284, 291], "permittivity_that_each_adds": [3.54, 0.82, 0.85, 0.45, 0.01, 0.04, 2.3, 0.6, 0.41, 1.23, 0.96, 0.14], "other_optical_frequencies_cm-1": [103, 138, 211], "highest_polar_longitudinal_frequency_cm-1": 316}, "ground_state": {"method": "r²SCAN", "program": "dft", "energy_above_hull_meV_per_atom": 34, "magnetic_order": "none"}, "notes_on_the_results": {"notes": ["The k-mesh may be coarse for the vibrations. It wasn't refined further, since a small error in their forces would change the static permittivity by under 4%.", "The least direct gap is only 0.91 eV in r²SCAN, whose gaps are usually too narrow, so the electronic permittivity and the figures that grow with it may be too large. In our tests r²SCAN's ε∞ was 7% above measurement in GaAs, but 29% in Cu₂O, whose band edge has d states.", "Of the 11.3 that the ions add to the mean permittivity, 3.54 comes from the vibration at 126 cm⁻¹ (kinetic energy 71% Ge, 15% Se and 14% Ru), 2.30 from that at 227 cm⁻¹ (54% Se and 46% Ru) and 1.23 from that at 282 cm⁻¹ (48% Ru, 40% Se and 12% Ge). The polar vibrations' mean frequency, weighted by what each adds and taken over inverse squares, is 168 cm⁻¹.", "The lowest optical vibration's kinetic energy is 99% Ge, and the highest one's 62% Ge and 34% Se.", "The remaining notes are on the crystal's structure and ground state.", "At its size, the gap in r²SCAN is typically 20 to 40% too narrow, by our tests, and can be under half the real one."], "on_the_method": {"known_error": "In our tests against measurements, in r²SCAN, electronic permittivities over 5, in transition metals' compounds, were typically 16% too high (12 crystals), and static ones from 20 to 40 were 16% off (20, mostly measured at room temperature)."}}, "run_times": {"this_property": ["r²SCAN DFPT Γ-point phonons, permittivity and Born charges with their ground state (6 atoms, 224 k-points, further k-points of its own for the field's response): 24 s on 16 vCPUs (AMD EPYC)."]}}